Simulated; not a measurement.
{"formula": "Zr2GaAl5", "space_group": "Pbam", "property": "relaxed structure and formation energy", "method": {"name": "r²SCAN", "program": "dft", "known_error": "On alloys and other crystals with few anions or none in our tests, it missed measured formation enthalpies by 0.05 eV per atom and volumes by 1.5% on average. Its competing phases and elements may have used any of our builds. Put on one zero, their energies agreed within 0.13 meV per atom in nine of ten, but about one magnetic run in fifty ended in another state."}, "notes": ["A learned potential took the relaxation's first steps, and DFT finished it. No distortion of lower symmetry was looked for, except any that an order of spins or orbitals brings, so the crystal may be unstable against one.", "The hull is built from a list of measured and predicted phases of these elements, in the same method. Most of those were relaxed by a learned potential and then loosely by DFT, which in a few left the potential's cell as it was.", "In our tests the cohesive energies of 22 transition metals missed by 0.4 eV per atom on average, and a compound carries its elements' errors in proportion.", "The states at the Fermi level are averaged over about 0.1 eV.", "A label such as Al1 counts that element's sites, in the structure's order.", "The formation energy is relative to ω-Zr (lower in r²SCAN than its usual form), α-Ga and fcc Al.", "Our list of phases has no other structure of this formula, so none was compared."], "structure": {"cell": {"a": 5.766, "b": 11.54, "c": 4.084}, "sites": [["Zr", "4g", 0.2473, 0.1242, 0], ["Ga", "2b", 0, 0, 0.5], ["Al", "2d", 0, 0.5, 0.5], ["Al", "4g", 0.2469, 0.3737, 0], ["Al", "4h", 0.0009, 0.7494, 0.5]], "relaxed_in": "r²SCAN", "before_relaxation": {"source": "a calculated one from the Alexandria database", "space_group": "Pbam", "cell": {"a": 5.799, "b": 11.603, "c": 4.119}, "sites": [["Zr", "4g", 0.247, 0.1243, 0], ["Ga", "2b", 0, 0, 0.5], ["Al", "2d", 0, 0.5, 0.5], ["Al", "4g", 0.2465, 0.3738, 0], ["Al", "4h", 0.0019, 0.7493, 0.5]]}}, "values": {"formation_energy_eV_per_atom": -0.496, "energy_above_hull_meV_per_atom": 37, "cohesive_energy_eV_per_atom": 4.52, "band_gap_eV": 0.0, "states_at_fermi_level_per_eV_per_atom": 0.44, "unenhanced_sommerfeld_coefficient_mJ_per_K2_per_mol_of_atoms": 1.03, "density_g_per_cm3": 4.73, "volume_Å3_per_atom": 16.99, "magnetic_order": "none", "dimensions_of_bonding": 3, "is_polar": false, "nearest_neighbours_Å": {"Al–Al": 2.87, "Zr–Ga": 2.87}, "neighbours": {"Zr": "2 Ga at 2.87 Å and 10 Al (2 at 2.88 and 8 at 2.89 Å) [cuboctahedron]", "Ga": "4 Zr at 2.87 Å and 8 Al (2 at 2.88, 2 at 2.89 and 4 at 2.90 Å) [cuboctahedron]", "Al1": "6 Al at 2.88 Å, 2 Ga at 2.88 Å and 4 Zr at 2.89 Å [cuboctahedron]", "Al2": "6 Al (2 at 2.87, 2 at 2.88 and 2 at 2.89 Å), 4 Zr (2 at 2.88 and 2 at 2.89 Å) and 2 Ga at 2.90 Å [cuboctahedron]", "Al3": "7 Al (2 at 2.87, 3 at 2.88 and 2 at 2.89 Å), 4 Zr at 2.89 Å and 1 Ga at 2.89 Å [cuboctahedron]"}, "lowest_mixture_of_other_formulas": [{"formula": "ZrAl3", "space_group": "I4/mmm", "share_of_atoms": 0.75, "formation_energy_eV_per_atom": -0.525, "structure_is_from": "the Materials Project"}, {"formula": "ZrGa2Al", "space_group": "I4/mmm", "share_of_atoms": 0.25, "formation_energy_eV_per_atom": -0.557, "structure_is_from": "our own calculations"}], "energy_above_that_mixture_meV_per_atom": 37}, "notes_on_the_results": {"notes": ["The relaxed crystal is itself among the listed phases, one from Alexandria.", "No lower state came from starting with parallel or opposed spins."]}, "run_times": {"relaxation_and_ground_state": ["The learned potential PET-MAD, first guess at the structure, which DFT may not use (16 atoms): 14 s on 4 vCPUs (AMD EPYC).", "r²SCAN single point, 3 runs (16 atoms): from 12 s (150 k-points, light settings) to 17 s (32 k-points, spin-polarised) on 4 vCPUs (AMD EPYC), summing to 41 s.", "r²SCAN single point, 8 runs: from 8 s (16 atoms, 150 k-points, spin-polarised, light settings) to 15 s (32 atoms, 72 k-points, spin-polarised, light settings) on 16 vCPUs, summing to 90 s.", "r²SCAN relaxation, 2 runs (16 atoms): 13 s (140 k-points, 5 steps) and 13 s (324 k-points, 4 steps) on 16 vCPUs (AMD EPYC).", "r²SCAN single point with band energies (16 atoms, 180 k-points, bands at 156 k-points): 11 s on 16 vCPUs (AMD EPYC).", "Together these used 38 vCPU-minutes."]}}